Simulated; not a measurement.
{"what": "The passage of one Xe atom from the gas through graphene with a ten-atom hole (two fused rings) whose 8 rim atoms each carry one H.", "series": ["Gases through graphene with a ten-atom hole (two fused rings) whose 8 rim atoms each carry one H (the gas changes)", "Xe through openings in graphene (the opening changes)", "Xe through sheets with a ten-atom hole (two fused rings) whose 8 rim atoms each carry one H (the sheet changes)"], "method": "Plane-wave PAW DFT in VASP 6.6.1, with Gaussian smearing of 0.05 eV, and a correction of the energy for the cell's dipole. Structures, and every value that names no other method, are from r²SCAN+rVV10 on a shifted 2×2 k-mesh, at its own lattice constant. Structures, paths and vibrations are on quicker settings (450 eV, coarser grids and softer datasets), and the values under energies are single points at 500 eV. At each minimum and top the next lower total moment was tried too. So was the next higher, if the free guest and the empty sheet have that much, if moments were opposed, or if the gap for turning a spin was under 1.2 eV. Where a low-lying state had two or more unpaired electrons on separate atoms, one start with those opposed was tried as well. The values of HSE06+D3(BJ), rev-vdW-DF2, RPBE+D3(0) are single points at those structures, from r²SCAN+rVV10's lowest spin state and any of another total within 0.4 eV, and not their own minima or saddles. D3 is added by the library dftd3, with no three-body term. Each value under energies includes the change that r²SCAN+rVV10 gave on a shifted 4×4 k-mesh. The periodic cell is neutral, with one guest, and the sheet free-standing, with no substrate or field. Spin is collinear, with no spin–orbit coupling. Energies are static, with no zero-point or thermal terms, except where they say so.", "search": "The learned potential PET-MAD-S 1.6 proposed the structures. It relaxed the gas from 36 random places and turns within the sheet, each at a fixed height and within 3.3 Å of the defect's middle, and from ten above it. From 2 of the lowest of those in which the gas and the sheet stayed whole, it pulled the gas out to both sides, which gave 2 whole ways through. r²SCAN+rVV10 followed the lowest from end to end, by our own optimiser: each image was relaxed across the path, with a spring to its proposed place, and the saddles of any highest humps were then converged with no spring. A saddle's order was tested only in the gas's own vibrations. Minima were relaxed in r²SCAN+rVV10 with every atom free and the cell fixed. No way was tried on which the gas comes out in pieces or changes atoms with the sheet, and reactions weren't searched for, so a lower route or minimum may exist.", "lab_check": "This kind missed four of its five marks against measurements, in r²SCAN+rVV10, one of them only for want of two rates. The barriers out of bilayer silica's cage for Ar, Kr and Xe are 1% under, 11% over and 22% over those that we infer from release temperatures on Ru (Zhong et al., Adv. Funct. Mater. 29, 1806583), so their rise from Ar to Xe is 57% too steep. Ten wells on graphene are 19% deeper in all than values scaled from graphite's, and neon's twice as deep. Three wells' heights are within 4%. Of twelve measured limits on rates through perfect sheets, ten are met, and for two we have no rate. We found no measured barrier for a known vacancy, boundary or hole, so those are unchecked.", "known_errors": "The search can miss a lower path or minimum. Eight random cases were searched again, harder and from another seed: seven gave the same within 2 meV, and one a top 16% higher. In cells 1.8 times as large, three cases on graphene and h-BN had tops and wells within 7%. The other functionals are at the main one's lattice constant, so part of their spread is strain. In graphene and h-BN, RPBE gains about 0.8 eV for each Å by which the sheet's bonds lengthen in all, which can be most of a low barrier, and rev-vdW-DF2 a third of that. On the chalcogenides that turns the relaxations' noise into up to 0.01 eV, or all of helium's well. ", "definitions": "Energies count from the free, relaxed gas and the empty sheet, unless they say otherwise. The path runs from above the sheet to below it. A height is that of the gas's centre of mass over the sheet's middle plane, as that lies about the opening. A well is a minimum in which the gas is whole, and none of its atoms lies within 1.2 times their covalent radii's sum of one of the sheet's. A minimum that fails that test counts as bonded, but for a noble gas's. The energy that is simply called the well's is that of the lowest before the path's first hump, or where the faces are alike, of any deeper one after its last, whose mirror image would come first. One within the opening is any between the first and last humps, and can lie outside the sheet. The contacts are the shortest, and the tightest for the atoms' covalent radii, and needn't be whole shells. An element's widening is the mean move, away from the gas and within the sheet's plane, of its atom that is nearest to the gas and any up to 0.3 Å further.", "empty_sheet": {"cell": "C86H8", "lattice_constant_A": 2.456, "faces_are_alike": true, "widest_straight_channel_radius_to_the_nuclei_A": 2.15, "buckling_A": 0.02, "cell_moment_muB": 0, "about": "This is the lowest form that was found from starts near the plain cut. One whose atoms have hopped to other sites could be lower.", "largest_move_as_the_opening_relaxed_A": 0.33}, "free_gas": {"moment_muB": 0}, "energies": {"top_over_the_free_gas_eV": {"r²SCAN+rVV10": 0.73, "HSE06+D3(BJ)": 0.81, "rev-vdW-DF2": 0.59, "RPBE+D3(0)": 0.32}, "well_over_the_free_gas_eV": {"r²SCAN+rVV10": -0.185, "HSE06+D3(BJ)": -0.219, "rev-vdW-DF2": -0.163, "RPBE+D3(0)": -0.176}, "top_over_the_well_eV": {"r²SCAN+rVV10": 0.91, "HSE06+D3(BJ)": 1.03, "rev-vdW-DF2": 0.75, "RPBE+D3(0)": 0.49}}, "agreement": {"top_over_the_free_gas": "The 4 functionals span 0.49 eV (67% of r²SCAN+rVV10's value), and agree on the sign.", "well_over_the_free_gas": "The 4 functionals span 0.056 eV (30% of r²SCAN+rVV10's value), and agree on the sign.", "note": "At the top the sheet's bonds are 0.64 Å longer in all than when it is empty. By a fit across our cases, that alone lowers RPBE+D3(0)'s value by about 0.5 eV, as the sheet isn't at its own lattice constant, so the spread here isn't that of the fully relaxed methods."}, "the_gas's_vibrations_per_cm": {"about": "Harmonic, with the sheet held still, and negative where imaginary. Those under about 100 are within the noise.", "at_the_top": [73, 105], "along_the_path": -28}, "what_zero_point_energy_would_add_to_the_top_eV": 0.011, "rates": {"about": "Passages a second through one opening, from the gas at 1 bar, by harmonic transition-state theory with no tunnelling: the prefactor times exp(−top/kT). The prefactor has the ideal gas's free energy, and its vibrations and zero-point energy, free and at the top, with the sheet held still and soft or imaginary modes taken as at least 50 cm⁻¹. It counts one saddle, however many alike there are, and assumes that the opening is empty, so it's rough, by a factor of ten or more. A method whose rate would exceed that at which the gas arrives at the channel is left out.", "at_25_C": {"the_gas's_entropy_J_per_mol_K": 170, "log10_of_arrivals_per_s": 8.3, "log10_of_the_prefactor_per_s": 5.8, "log10_of_the_rate_per_s": {"r²SCAN+rVV10": -6.6, "HSE06+D3(BJ)": -7.9, "rev-vdW-DF2": -4.2, "RPBE+D3(0)": 0.3}, "spread_in_decades": 8.3}, "at_400_C": {"the_gas's_entropy_J_per_mol_K": 187, "log10_of_arrivals_per_s": 8.1, "log10_of_the_prefactor_per_s": 5.9, "log10_of_the_rate_per_s": {"r²SCAN+rVV10": 0.5, "HSE06+D3(BJ)": -0.1, "rev-vdW-DF2": 1.5, "RPBE+D3(0)": 3.5}, "spread_in_decades": 3.7}}, "well_before_the_top": {"height_A": 2.55, "from_the_axis_A": 0.06, "closest_contacts_A": ["Xe to H 3.39", "Xe to H 3.40", "Xe to H 3.40", "Xe to H 3.41", "Xe to C 4.04", "Xe to C 4.05"], "bader_charge_e": 0.01, "largest_move_of_a_sheet_atom_A": 0.17, "cell_moment_muB": 0}, "top_of_the_path": {"height_A": 0.01, "from_the_axis_A": 0.0, "closest_contacts_A": ["Xe to H 2.72", "Xe to H 2.72", "Xe to H 2.72", "Xe to H 2.72", "Xe to C 3.40", "Xe to C 3.40"], "bader_charge_e": 0.04, "widening_A": {"H": 0.08, "C": 0.11}, "largest_move_of_a_sheet_atom_A": 1.39, "cell_moment_muB": 0, "energy_of_deforming_the_sheet_alone_eV": 0.45}, "path": {"about": "In r²SCAN+rVV10 on the quicker settings and the coarser mesh, with the smearing's entropy. Here energies count from the first image, in which the gas is already near the sheet, at about -0.16 eV from the free gas. The images include the saddles that were climbed. The others are only roughly relaxed, on springs, and can lie a few per cent over those. Of two humps that mirror each other only one was climbed.", "images_height_A": [3.01, 2.49, 2.08, 1.66, 1.21, 0.71, 0.01, -0.74, -1.24, -1.72, -2.08, -2.49, -3.01], "images_eV": [0.0, -0.02, 0.02, 0.14, 0.37, 0.65, 0.86, 0.64, 0.36, 0.12, 0.02, -0.02, 0.0], "saddles": [{"height_A": 0.01, "eV": 0.86}]}, "structures": {"about": "Cartesian positions in Å, from r²SCAN+rVV10, of the guest and then of 30 of the sheet's atoms about its way.", "cell": [[14.736, 8.508, 0.0], [-14.736, 8.508, 0.0], [0.0, 0.0, 14.0]], "empty": ["C 3.09 -1.78 -0.01", "C 3.11 -0.38 -0.01", "C 4.28 0.34 -0.01", "C -3.09 1.78 0.01", "C -1.88 2.50 0.01", "C -1.85 3.88 0.00", "C -0.60 4.61 0.00", "C 0.62 3.96 0.00", "C 3.12 2.51 0.00", "C 4.29 1.79 0.00", "C 1.84 4.62 0.00", "C 3.09 3.90 0.00", "C -3.09 -3.90 0.00", "C -1.84 -4.62 0.00", "C -0.62 -3.96 0.00", "C 0.60 -4.61 0.00", "C 1.85 -3.88 0.00", "C 1.88 -2.50 -0.01", "C -4.29 -1.79 0.00", "C -3.12 -2.51 0.00", "C -4.28 -0.34 0.01", "C -3.11 0.38 0.01", "H -0.62 -2.88 0.00", "H -2.19 -1.97 0.01", "H -2.14 -0.12 0.01", "H -0.97 1.91 0.01", "H 0.62 2.88 0.00", "H 2.19 1.97 0.00", "H 2.14 0.12 -0.01", "H 0.97 -1.91 -0.01"], "well_before_the_top": ["Xe 0.04 -0.04 2.50", "C 3.09 -1.78 -0.10", "C 3.11 -0.38 -0.12", "C 4.28 0.34 -0.06", "C -3.09 1.78 -0.03", "C -1.88 2.50 -0.05", "C -1.85 3.88 -0.01", "C -0.60 4.61 0.01", "C 0.62 3.96 0.03", "C 3.12 2.51 0.00", "C 4.29 1.79 -0.02", "C 1.84 4.62 0.03", "C 3.09 3.90 0.02", "C -3.09 -3.90 0.02", "C -1.84 -4.62 0.02", "C -0.62 -3.95 0.00", "C 0.60 -4.61 -0.02", "C 1.85 -3.88 -0.06", "C 1.89 -2.50 -0.12", "C -4.29 -1.79 0.01", "C -3.12 -2.51 0.03", "C -4.28 -0.34 -0.01", "C -3.11 0.38 -0.05", "H -0.61 -2.88 0.01", "H -2.19 -1.97 0.04", "H -2.15 -0.12 -0.08", "H -0.97 1.91 -0.08", "H 0.62 2.88 0.04", "H 2.19 1.97 0.01", "H 2.15 0.12 -0.18", "H 0.97 -1.92 -0.18"], "top_of_the_path": ["Xe 0.00 0.00 0.01", "C 3.16 -1.82 -0.92", "C 3.21 -0.41 -1.04", "C 4.33 0.33 -0.67", "C -3.16 1.82 0.92", "C -1.97 2.57 1.04", "C -1.88 3.91 0.67", "C -0.61 4.61 0.46", "C 0.60 3.94 0.34", "C 3.11 2.49 -0.34", "C 4.30 1.78 -0.46", "C 1.82 4.59 0.11", "C 3.07 3.88 -0.10", "C -3.07 -3.88 0.10", "C -1.82 -4.59 -0.11", "C -0.60 -3.94 -0.34", "C 0.61 -4.61 -0.46", "C 1.88 -3.91 -0.67", "C 1.97 -2.57 -1.04", "C -4.30 -1.78 0.46", "C -3.11 -2.49 0.34", "C -4.33 -0.33 0.67", "C -3.21 0.41 1.04", "H -0.60 -2.86 -0.42", "H -2.18 -1.95 0.41", "H -2.33 -0.11 1.39", "H -1.08 2.07 1.39", "H 0.60 2.86 0.42", "H 2.18 1.95 -0.41", "H 2.33 0.11 -1.39", "H 1.07 -2.07 -1.39"]}, "run_times": ["r²SCAN+rVV10 relaxations of the perfect sheet's unit in VASP, at eight lattice constants (2 atoms): 292 s on 8 vCPUs (AMD EPYC).", "starting structures, relaxed by the learned potential PET-MAD-S 1.6, 2 runs (94 atoms): 113 to 251 s each on 4 vCPUs (AMD EPYC).", "r²SCAN+rVV10 relaxation in VASP, with any trials of other spin states, 7 runs (94 to 95 atoms): 1,040 to 9,699 s each on 16 vCPUs (AMD EPYC, Intel Xeon).", "a search for resting places and paths, by the learned potential PET-MAD-S 1.6 (95 atoms): 287 s on 8 vCPUs (Intel Xeon).", "r²SCAN+rVV10 relaxation of one image across its path, in VASP, 14 runs (95 atoms): 366 to 1,409 s each on 16 vCPUs (AMD EPYC, Intel Xeon).", "r²SCAN+rVV10 search for a saddle in VASP, with the guest's vibrations and any trials of other spin states there (95 atoms): 2,442 s on 16 vCPUs (AMD EPYC).", "single points in VASP, with any trials of other spin states, by r²SCAN+rVV10, rev-vdW-DF2, RPBE+D3(0), 3 runs (94 to 95 atoms): 7,282 to 10,741 s each on 16 vCPUs (AMD EPYC, Intel Xeon).", "single points in VASP, with any trials of other spin states, by r²SCAN+rVV10, HSE06+D3(BJ), 3 runs (94 to 95 atoms): 3,631 to 10,069 s each on 32 vCPUs (AMD EPYC).", "single points in VASP, with any trials of other spin states, by r²SCAN+rVV10 (94 atoms): 2,287 s on 16 vCPUs (AMD EPYC).", "single points in VASP, with any trials of other spin states, by r²SCAN+rVV10, rev-vdW-DF2, RPBE+D3(0) (1 atoms): 206 s on 8 vCPUs (Intel Xeon).", "single points in VASP, with any trials of other spin states, by r²SCAN+rVV10, HSE06+D3(BJ) (1 atoms): 137 s on 8 vCPUs (Intel Xeon).", "single points in VASP, with any trials of other spin states, by r²SCAN+rVV10 (1 atoms): 55 s on 8 vCPUs (AMD EPYC)."]}